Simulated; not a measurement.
{"material": "amorphous SiO₂/largely crystalline HfO₂ with an oxide layer of 75% Al and 25% La", "family": "dipole layers between amorphous silica and largely crystalline hafnia", "design": {"dopant": "Al", "codopant": "La", "share": 25}, "added_cations_1e14_per_cm2": {"Al": 5.44, "La": 1.81}, "method": "Learned potentials made this structure. NEP89 quenched the two films, and PET-MAD relaxed them, and then, with every mass set to 25 u, melted the middle of the stack at 5000 K, held it at 3200 K for 4.5 ps, cooled it to 1400 K in 9 ps and then to 100 K, and relaxed it. r²SCAN at 500 eV (PAW, Γ point, dipole correction) then relaxed it for up to 12 steps, towards 0.12 eV/Å. Atoms tagged 0 stayed where the potentials put them, and those tagged 2 moved as one body. The undoped stacks' and crystalline oxides' values were calculated beforehand in the DFT code, with the same PAW files. A threshold shift is the vacuum step of a blank, which is the same stack with a layer of HfO₂, less this stack's.", "check_against_measurements": "This method missed its check: for six elements, differences between mean shifts were 0.32 V off, where 0.25 was allowed and predicting no change gives 0.44. That supports a large change's direction, and not its size. The other quantities are unchecked. Measured with Al alone, in other stacks: +40 mV for each 10¹⁴/cm² (Suarez-Segovia et al., IEEE Electron Device Letters), and +0.12 V for 0.56 nm of its oxide (Zheng et al., IEEE Transactions on Electron Devices, 2022).", "limits": "There is no silicon channel, gate metal or fixed charge, and the layer was put at the interface by hand. The potentials have no explicit long-range electrostatics. PET-MAD's energies favour large dipoles more than r²SCAN's do, so it probably exaggerates differences between layers. The slab's free faces can set its gap. The melt's height is fixed by an assumed volume for each oxide, which the added thickness mostly repeats.", "note": "This is one small glass. Its step scatters from glass to glass by 0.6 to 1.2 V, depending on the layer, so only the mean of many is a prediction. A state's shares are as the DFT code divides it among the atoms, and another division would give other shares.", "zero_of_the_shifts": "The blank only adds HfO₂ to HfO₂, which should shift nothing, yet its vacuum step lies 0.26 ± 0.05 V from that of the stack with no layer, for an unknown cause. So the zero of these shifts is unsure by about that much, and those from the blank were mostly more negative than the measured ones. This layer's mean shift is negative from the blank and positive from the stack with no layer, so the calculation doesn't show which way it moves a threshold.", "threshold_shift_of_all_cells_V": {"mean": -0.22, "standard_error": 0.081, "cells": 126, "mean_from_the_stack_with_no_layer": 0.052}, "r2SCAN": {"vacuum_step_hafnia_less_silica_eV": -1.41, "slab_gap_eV": 4.447, "highest_filled_state_shares": {"O": 0.95, "Si": 0.04, "Hf": 0.0, "Al": 0.0, "La": 0.01}, "lowest_empty_state_shares": {"O": 0.22, "Si": 0.0, "Hf": 0.12, "Al": 0.02, "La": 0.64}, "threshold_shift_V": 0.676, "largest_force_left_eV_per_angstrom": 0.082, "dopants": {"Al": {"effective_coordination_number": 4.07, "oxygen_bond_angstrom": 1.786, "share_of_its_oxygens_on_Si": 0.24, "share_of_its_oxygens_on_Hf": 0.76}, "La": {"effective_coordination_number": 5.42, "oxygen_bond_angstrom": 2.464, "share_of_its_oxygens_on_Si": 0.5, "share_of_its_oxygens_on_Hf": 0.6}}, "Si_O_Si_bridges": 42, "oxygens_on_one_Si": 12, "O_O_bonds": 0}, "structure_from_the_learned_potentials": {"cell_angstrom": [10.5, 10.5, 29.0], "elements": "O O Si O O O O O O O Si O O O Si Si O O Si Si O O Si Si O O Si O Si Si O Si Si Si Si Si O Si Si O Si O Si O O O O O Si O O O O O O Si O O O O O O O Si O O Si O O O O O O Hf Hf Hf O O O Hf O O O O O Hf O O O Hf Hf Hf O O O Hf O O O O O Hf O O O O O O O Hf O O O O Hf O Hf O O Hf Hf O O O Hf O O O O O Hf O Hf Hf Hf Hf O Hf O O O Hf O Hf O O Al Al O O Al O O Al O O La Al Al La O O O O", "tags": "10100010110100101111011010000011100011111111101011110000100000100001011122112221211122111112122221211212212122121111121221112222222111121112222111111111111111111111", "positions_angstrom": [[8.616, 8.732, 10.235], [10.096, 2.97, 6.267], [1.068, 9.799, 11.437], [10.276, 7.886, 8.39], [8.275, 9.634, 7.746], [0.673, 5.413, 7.508], [8.577, 5.358, 10.35], [6.567, 9.819, 5.602], [0.631, 5.953, 9.812], [0.709, 0.565, 12.46], [7.968, 6.648, 6.616], [3.525, 8.797, 14.568], [10.433, 0.871, 7.811], [6.603, 4.826, 8.608], [4.789, 8.128, 13.751], [10.237, 1.318, 6.256], [0.069, 5.778, 13.335], [6.504, 0.438, 14.118], [7.154, 0.763, 12.702], [10.109, 0.627, 13.703], [8.426, 7.992, 5.76], [4.418, 0.262, 10.231], [6.13, 3.712, 12.467], [3.906, 7.888, 8.166], [4.01, 8.313, 9.729], [9.047, 0.356, 5.632], [1.273, 0.52, 8.642], [5.052, 3.951, 6.786], [8.095, 9.594, 6.134], [8.754, 8.41, 8.698], [3.498, 2.372, 11.449], [4.052, 9.361, 10.96], [3.603, 1.689, 10.032], [2.573, 0.771, 6.102], [4.541, 2.48, 7.237], [5.128, 10.182, 6.267], [2.65, 9.681, 11.695], [0.934, 4.616, 12.557], [7.47, 8.386, 11.336], [4.492, 6.561, 13.516], [6.978, 5.546, 10.096], [4.899, 8.76, 12.224], [3.596, 5.232, 13.569], [0.212, 1.432, 14.964], [8.092, 7.755, 12.685], [2.347, 10.496, 7.538], [6.388, 2.111, 12.145], [4.578, 6.407, 8.017], [10.014, 4.715, 9.971], [0.172, 3.99, 11.258], [6.649, 7.128, 10.587], [6.153, 4.597, 11.125], [7.896, 7.128, 8.185], [5.435, 1.147, 6.949], [3.135, 2.264, 6.441], [9.962, 4.317, 7.229], [7.071, 9.972, 11.682], [4.354, 2.448, 8.843], [2.32, 7.533, 7.927], [6.473, 6.124, 6.258], [8.878, 5.3, 6.506], [1.109, 0.936, 5.421], [0.806, 10.005, 9.846], [0.96, 6.769, 8.402], [9.624, 3.639, 8.676], [4.681, 8.892, 7.152], [5.628, 5.337, 7.409], [2.05, 1.646, 9.48], [3.78, 10.468, 5.343], [8.73, 1.145, 13.035], [1.015, 3.446, 13.654], [0.386, 8.459, 11.966], [5.554, 5.459, 21.647], [6.809, 1.957, 23.228], [8.389, 3.712, 18.192], [5.653, 1.854, 19.562], [8.278, 5.461, 21.833], [5.555, 1.958, 21.646], [5.517, 0.208, 23.603], [9.873, 7.661, 13.437], [5.516, 7.214, 23.602], [10.101, 7.42, 15.51], [6.872, 7.162, 19.923], [8.679, 3.872, 16.119], [0.262, 3.71, 23.594], [9.394, 7.21, 22.121], [6.083, 8.333, 14.683], [9.709, 8.867, 17.971], [9.486, 1.85, 18.088], [3.381, 9.672, 16.284], [8.255, 0.129, 18.277], [6.811, 8.956, 23.228], [4.43, 0.155, 19.986], [3.03, 1.96, 21.842], [5.558, 8.955, 21.645], [9.392, 3.71, 22.12], [0.263, 0.209, 23.595], [3.858, 8.444, 17.83], [8.279, 8.959, 21.834], [4.365, 3.668, 20.019], [6.965, 1.771, 17.767], [4.142, 7.212, 22.132], [7.21, 5.506, 18.006], [7.959, 7.208, 23.651], [2.704, 3.71, 23.654], [4.348, 7.205, 20.014], [5.516, 3.712, 23.603], [1.919, 5.476, 17.855], [7.957, 3.71, 23.647], [1.554, 8.958, 23.228], [9.642, 3.769, 19.89], [0.262, 7.209, 23.595], [9.999, 9.59, 14.272], [5.874, 2.943, 15.516], [5.81, 5.391, 19.555], [1.551, 0.264, 19.273], [0.496, 1.967, 19.446], [0.305, 5.454, 21.638], [9.73, 5.494, 17.964], [1.556, 5.457, 23.227], [6.811, 5.46, 23.228], [9.651, 7.175, 19.998], [5.332, 10.472, 16.416], [1.68, 7.383, 19.409], [9.392, 0.21, 22.122], [3.027, 8.962, 21.842], [2.703, 0.21, 23.657], [3.028, 5.461, 21.841], [0.302, 1.958, 21.64], [7.958, 0.208, 23.65], [4.143, 0.21, 22.134], [9.582, 0.13, 19.976], [8.26, 7.182, 18.496], [0.56, 9.099, 19.555], [5.546, 8.95, 19.517], [4.144, 3.712, 22.131], [2.83, 4.944, 14.955], [3.101, 3.776, 18.344], [4.327, 5.473, 18.174], [0.304, 8.955, 21.64], [8.275, 1.959, 21.834], [1.556, 1.959, 23.226], [2.702, 7.21, 23.656], [0.546, 5.515, 19.485], [2.463, 5.193, 12.352], [1.203, 9.897, 16.538], [5.534, 1.735, 16.646], [3.233, 6.916, 18.573], [1.482, 2.539, 17.493], [1.682, 3.707, 19.765], [6.711, 9.793, 15.41], [8.325, 10.027, 16.194], [6.878, 0.164, 19.736], [1.302, 1.211, 16.318], [6.881, 3.586, 19.605], [7.039, 8.792, 18.062], [0.52, 5.046, 15.765], [7.342, 3.653, 15.075], [10.016, 9.137, 16.111], [2.86, 2.114, 13.494], [7.302, 4.199, 13.469], [4.405, 2.231, 17.911], [4.652, 3.978, 13.213], [2.967, 1.082, 15.683]]}, "structure_after_r2SCAN": {"cell_angstrom": [10.5, 10.5, 29.0], "elements": "O O Si O O O O O O O Si O O O Si Si O O Si Si O O Si Si O O Si O Si Si O Si Si Si Si Si O Si Si O Si O Si O O O O O Si O O O O O O Si O O O O O O O Si O O Si O O O O O O Hf Hf Hf O O O Hf O O O O O Hf O O O Hf Hf Hf O O O Hf O O O O O Hf O O O O O O O Hf O O O O Hf O Hf O O Hf Hf O O O Hf O O O O O Hf O Hf Hf Hf Hf O Hf O O O Hf O Hf O O Al Al O O Al O O Al O O La Al Al La O O O O", "tags": "10100010110100101111011010000011100011111111101011110000100000100001011122112221211122111112122221211212212122121111121221112222222111121112222111111111111111111111", "positions_angstrom": [[8.58, 8.667, 10.243], [10.096, 2.97, 6.267], [1.011, 9.712, 11.408], [10.276, 7.886, 8.39], [8.275, 9.634, 7.746], [0.673, 5.413, 7.508], [8.559, 5.35, 10.363], [6.567, 9.819, 5.602], [0.603, 5.932, 9.812], [0.545, 0.414, 12.449], [7.968, 6.648, 6.616], [3.271, 8.46, 14.47], [10.433, 0.871, 7.811], [6.603, 4.826, 8.608], [4.572, 7.87, 13.648], [10.237, 1.318, 6.256], [-0.009, 5.578, 13.224], [6.307, 0.166, 14.031], [6.987, 0.557, 12.64], [9.927, 0.398, 13.666], [8.426, 7.992, 5.76], [4.386, 0.22, 10.195], [6.06, 3.524, 12.4], [3.906, 7.888, 8.166], [3.965, 8.286, 9.727], [9.047, 0.356, 5.632], [1.273, 0.52, 8.642], [5.052, 3.951, 6.786], [8.095, 9.594, 6.134], [8.754, 8.41, 8.698], [3.451, 2.258, 11.466], [3.986, 9.337, 10.945], [3.59, 1.66, 10.018], [2.573, 0.771, 6.102], [4.541, 2.48, 7.237], [5.128, 10.182, 6.267], [2.597, 9.724, 11.683], [0.801, 4.363, 12.496], [7.395, 8.264, 11.281], [4.251, 6.333, 13.345], [6.955, 5.464, 10.105], [4.742, 8.63, 12.206], [3.473, 4.948, 13.485], [-0.055, 1.2, 14.956], [8.023, 7.633, 12.626], [2.347, 10.496, 7.538], [6.283, 1.923, 12.075], [4.578, 6.407, 8.017], [9.984, 4.699, 9.944], [0.08, 3.829, 11.159], [6.566, 7.029, 10.548], [6.16, 4.455, 11.097], [7.896, 7.128, 8.185], [5.435, 1.147, 6.949], [3.135, 2.264, 6.441], [9.962, 4.317, 7.229], [6.883, 9.805, 11.588], [4.354, 2.448, 8.843], [2.32, 7.533, 7.927], [6.473, 6.124, 6.258], [8.878, 5.3, 6.506], [1.109, 0.936, 5.421], [0.79, 9.984, 9.823], [0.96, 6.769, 8.402], [9.624, 3.639, 8.676], [4.681, 8.892, 7.152], [5.628, 5.337, 7.409], [2.04, 1.656, 9.458], [3.78, 10.468, 5.343], [8.554, 0.901, 12.994], [0.756, 3.193, 13.596], [0.399, 8.318, 11.895], [5.16, 4.975, 21.512], [6.415, 1.473, 23.094], [8.048, 3.228, 18.098], [5.301, 1.385, 19.436], [7.883, 4.977, 21.699], [5.161, 1.474, 21.512], [5.123, -0.276, 23.468], [9.821, 7.467, 13.301], [5.121, 6.73, 23.468], [9.919, 7.102, 15.361], [6.505, 6.702, 19.778], [8.416, 3.432, 16.056], [-0.132, 3.226, 23.46], [8.999, 6.725, 21.987], [5.861, 8.0, 14.592], [9.404, 8.416, 17.833], [9.18, 1.382, 17.99], [3.129, 9.297, 16.185], [7.927, -0.326, 18.166], [6.417, 8.472, 23.094], [4.061, -0.318, 19.838], [2.635, 1.476, 21.708], [5.163, 8.47, 21.51], [8.998, 3.225, 21.986], [-0.131, -0.275, 23.461], [3.551, 7.997, 17.696], [7.885, 8.474, 21.7], [3.998, 3.194, 19.894], [6.667, 1.351, 17.649], [3.747, 6.728, 21.998], [6.872, 5.028, 17.893], [7.564, 6.723, 23.517], [2.31, 3.225, 23.52], [3.975, 6.73, 19.88], [5.122, 3.228, 23.469], [1.588, 5.036, 17.713], [7.562, 3.225, 23.512], [1.16, 8.474, 23.093], [9.284, 3.311, 19.766], [-0.132, 6.725, 23.461], [9.849, 9.347, 14.206], [5.596, 2.594, 15.418], [5.458, 4.925, 19.425], [1.2, -0.19, 19.255], [0.175, 1.522, 19.347], [-0.089, 4.969, 21.504], [9.4, 5.066, 17.834], [1.161, 4.973, 23.092], [6.416, 4.975, 23.093], [9.284, 6.715, 19.868], [5.068, 10.093, 16.288], [1.331, 6.928, 19.266], [8.998, -0.274, 21.988], [2.633, 8.478, 21.708], [2.309, -0.274, 23.523], [2.634, 4.977, 21.706], [-0.092, 1.473, 21.506], [7.564, -0.276, 23.515], [3.749, -0.274, 21.999], [9.198, -0.376, 19.854], [7.905, 6.719, 18.361], [0.206, 8.637, 19.442], [5.187, 8.482, 19.37], [3.749, 3.228, 21.996], [2.711, 4.537, 14.842], [2.763, 3.329, 18.237], [3.995, 5.017, 18.04], [-0.09, 8.47, 21.506], [7.881, 1.474, 21.699], [1.162, 1.475, 23.092], [2.307, 6.725, 23.521], [0.194, 5.074, 19.358], [2.352, 4.821, 12.275], [0.948, 9.529, 16.464], [5.25, 1.355, 16.518], [2.888, 6.46, 18.42], [1.209, 2.076, 17.446], [1.329, 3.284, 19.661], [6.479, 9.462, 15.281], [8.068, 9.627, 16.085], [6.507, -0.3, 19.589], [1.058, 0.821, 16.225], [6.522, 3.118, 19.501], [6.711, 8.34, 17.925], [0.2, 4.7, 15.629], [7.078, 3.298, 15.02], [9.766, 8.776, 16.02], [2.741, 1.974, 13.495], [7.206, 3.946, 13.463], [4.1, 1.812, 17.77], [4.609, 3.79, 13.148], [2.712, 0.714, 15.563]]}, "run_times": ["melt and quench of 2 cells with the learned potential PET-MAD, 64 runs (164 atoms): 3,128 to 5,920 s each on 4 vCPUs (AMD EPYC).", "r²SCAN relaxation, 128 runs (164 atoms): 128 to 1,549 s each on 16 vCPUs (AMD EPYC, Intel Xeon).", "HSE06 single point, 4 runs (164 atoms): 584 to 747 s each on 16 vCPUs (Intel Xeon)."]}